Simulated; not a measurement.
{"material": "amorphous SiO₂/largely crystalline HfO₂ with an oxide layer of 75% Y and 25% Rb", "family": "dipole layers between amorphous silica and largely crystalline hafnia", "design": {"dopant": "Y", "codopant": "Rb", "share": 25}, "added_cations_1e14_per_cm2": {"Rb": 1.81, "Y": 5.44}, "method": "Learned potentials made this structure. NEP89 quenched the two films, and PET-MAD relaxed them, and then, with every mass set to 25 u, melted the middle of the stack at 5000 K, held it at 3200 K for 4.5 ps, cooled it to 1400 K in 9 ps and then to 100 K, and relaxed it. r²SCAN at 500 eV (PAW, Γ point, dipole correction) then relaxed it for up to 12 steps, towards 0.12 eV/Å. Atoms tagged 0 stayed where the potentials put them, and those tagged 2 moved as one body. The undoped stacks' and crystalline oxides' values were calculated beforehand in the DFT code, with the same PAW files. A threshold shift is the vacuum step of a blank, which is the same stack with a layer of HfO₂, less this stack's.", "check_against_measurements": "This method missed its check: for six elements, differences between mean shifts were 0.32 V off, where 0.25 was allowed and predicting no change gives 0.44. That supports a large change's direction, and not its size. The other quantities are unchecked. No measured shift was compared for Rb. Measured with Y alone, in other stacks: −0.14 V for 0.1 nm of its oxide, and −0.22 V for 0.7 nm (Zheng et al., IEEE Transactions on Electron Devices, 2022).", "limits": "There is no silicon channel, gate metal or fixed charge, and the layer was put at the interface by hand. The potentials have no explicit long-range electrostatics. PET-MAD's energies favour large dipoles more than r²SCAN's do, so it probably exaggerates differences between layers. The slab's free faces can set its gap. The melt's height is fixed by an assumed volume for each oxide, which the added thickness mostly repeats.", "note": "This is one small glass. Its step scatters from glass to glass by 0.6 to 1.2 V, depending on the layer, so only the mean of many is a prediction. A state's shares are as the DFT code divides it among the atoms, and another division would give other shares.", "zero_of_the_shifts": "The blank only adds HfO₂ to HfO₂, which should shift nothing, yet its vacuum step lies 0.26 ± 0.05 V from that of the stack with no layer, for an unknown cause. So the zero of these shifts is unsure by about that much, and those from the blank were mostly more negative than the measured ones.", "threshold_shift_of_all_cells_V": {"mean": -1.014, "standard_error": 0.09, "cells": 125, "mean_from_the_stack_with_no_layer": -0.749}, "r2SCAN": {"vacuum_step_hafnia_less_silica_eV": -0.039, "slab_gap_eV": 3.76, "highest_filled_state_shares": {"O": 0.95, "Si": 0.0, "Hf": 0.05, "Rb": 0.0, "Y": 0.0}, "lowest_empty_state_shares": {"O": 0.46, "Si": 0.05, "Hf": 0.02, "Rb": 0.11, "Y": 0.36}, "threshold_shift_V": -1.462, "largest_force_left_eV_per_angstrom": 0.054, "dopants": {"Rb": {"effective_coordination_number": 4.64, "oxygen_bond_angstrom": 2.881, "share_of_its_oxygens_on_Si": 0.6, "share_of_its_oxygens_on_Hf": 0.4}, "Y": {"effective_coordination_number": 5.44, "oxygen_bond_angstrom": 2.259, "share_of_its_oxygens_on_Si": 0.52, "share_of_its_oxygens_on_Hf": 0.44}}, "Si_O_Si_bridges": 43, "oxygens_on_one_Si": 10, "O_O_bonds": 0}, "structure_from_the_learned_potentials": {"cell_angstrom": [10.5, 10.5, 29.0], "elements": "O Si O O O O Si O O O Si O O O Si O O Si O Si O Si O O O Si O Si Si O Si Si O O O O Si O O O O O Si O O O O O Si Si Si Si O O O O O O O O Si O O Si Si Si O O Si O Si O O Hf O Hf Hf Hf Hf O Hf O Hf Hf O O Hf O Hf O Hf O Hf O O Hf O O O Hf O Hf O O O O O O O O O O Hf O O O O O O O O O O O Hf Hf Hf O Hf O O Hf O O O O Hf O Hf O Hf O O O O O O O Rb O Y O O O O O Y Y Rb Y Y Y", "tags": "010100001001101001000101011101000010001111011110110101011011111010010011112211221221121212112222111112212221122121222111122212211112121112222121111111111111111111", "positions_angstrom": [[2.121, 7.28, 5.095], [6.399, 8.373, 9.809], [10.264, 1.556, 7.83], [4.769, 4.869, 11.119], [2.691, 8.242, 7.584], [8.355, 8.876, 6.649], [4.831, 10.38, 5.978], [0.05, 10.174, 5.869], [7.804, 3.397, 11.347], [6.27, 8.581, 8.217], [0.687, 0.964, 6.606], [1.452, 7.366, 12.234], [1.439, 2.659, 9.822], [10.127, 7.461, 5.466], [1.002, 8.568, 13.284], [0.096, 8.623, 7.882], [5.405, 4.219, 6.244], [4.611, 5.937, 9.867], [1.073, 3.748, 7.434], [0.381, 2.865, 8.589], [3.674, 9.359, 5.4], [9.2, 3.997, 10.834], [3.021, 3.514, 5.572], [7.783, 7.853, 10.497], [0.8, 4.905, 5.111], [5.155, 5.752, 12.611], [4.189, 6.992, 12.736], [7.329, 2.013, 12.039], [0.868, 6.426, 5.678], [3.08, 6.371, 9.874], [1.425, 3.586, 5.859], [3.498, 0.993, 8.201], [4.831, 1.484, 5.504], [4.603, 10.494, 7.571], [8.306, 9.721, 13.831], [6.742, 6.724, 6.487], [9.913, 8.779, 6.419], [4.023, 2.496, 7.803], [3.742, 0.795, 9.796], [10.309, 3.298, 11.815], [6.616, 2.23, 13.477], [9.062, 5.604, 11.025], [6.857, 8.356, 6.731], [1.452, 5.018, 11.153], [0.38, 8.1, 14.718], [9.62, 3.65, 9.302], [6.031, 1.757, 10.96], [1.055, 6.288, 7.297], [1.765, 6.56, 10.858], [8.037, 6.694, 11.632], [1.317, 7.613, 8.187], [7.866, 8.185, 14.108], [0.813, 2.128, 5.456], [0.034, 9.616, 12.44], [2.126, 0.716, 7.349], [4.346, 0.475, 12.301], [1.002, 10.291, 16.625], [6.137, 9.443, 5.735], [10.026, 0.984, 14.279], [0.939, 7.369, 9.738], [4.974, 0.491, 10.826], [8.521, 0.927, 11.939], [5.334, 7.297, 10.28], [5.452, 5.758, 6.858], [9.436, 0.157, 13.064], [3.242, 7.932, 6.066], [4.287, 6.706, 6.251], [5.911, 9.734, 10.527], [4.372, 2.923, 6.26], [5.309, 5.519, 8.464], [1.362, 3.408, 11.305], [8.688, 7.304, 12.999], [5.961, 1.724, 18.032], [7.908, 5.494, 18.261], [2.571, 3.356, 21.884], [4.322, 4.77, 22.37], [4.276, 5.816, 18.19], [9.637, 2.969, 19.771], [4.321, 10.017, 22.384], [6.076, 5.882, 22.09], [6.148, 8.237, 19.806], [9.57, 3.352, 21.888], [0.821, 4.767, 22.37], [2.516, 8.298, 19.777], [0.95, 2.01, 20.016], [2.571, 0.63, 22.088], [9.468, 8.244, 19.747], [4.32, 8.643, 23.855], [0.996, 0.511, 18.524], [7.818, 3.394, 23.843], [4.374, 0.483, 18.683], [5.736, 4.36, 18.084], [9.572, 2.101, 23.472], [2.571, 8.604, 21.9], [4.318, 3.398, 23.841], [0.822, 10.015, 22.384], [4.366, 1.941, 20.078], [9.816, 4.287, 18.301], [7.763, 1.988, 19.881], [0.775, 5.726, 18.726], [6.039, 9.597, 18.227], [7.823, 4.768, 22.373], [0.821, 6.202, 23.901], [7.766, 9.72, 20.237], [4.322, 0.959, 23.9], [6.069, 3.357, 21.886], [6.069, 8.605, 21.9], [0.752, 7.177, 20.157], [7.758, 4.474, 20.039], [0.822, 0.957, 23.902], [0.824, 3.396, 23.841], [9.246, 9.468, 18.144], [2.572, 7.348, 23.479], [4.319, 4.497, 20.24], [7.827, 6.201, 23.904], [9.571, 0.624, 22.092], [6.074, 0.63, 22.09], [0.848, 9.721, 20.104], [6.322, 6.879, 18.108], [7.841, 0.79, 16.458], [0.899, 4.482, 20.306], [9.573, 5.88, 22.086], [9.57, 8.601, 21.899], [4.322, 6.203, 23.899], [6.002, 3.176, 19.72], [7.82, 10.015, 22.386], [6.072, 2.105, 23.471], [2.338, 9.293, 13.823], [2.653, 3.166, 19.758], [2.702, 1.668, 18.188], [4.185, 6.867, 16.504], [2.572, 2.106, 23.469], [2.842, 9.619, 18.264], [2.57, 5.882, 22.085], [7.849, 4.401, 16.534], [9.56, 6.765, 18.181], [7.813, 0.482, 18.506], [7.822, 0.956, 23.905], [9.573, 7.348, 23.479], [0.822, 8.643, 23.855], [6.073, 7.351, 23.481], [4.365, 9.727, 20.287], [7.817, 8.642, 23.857], [6.718, 6.007, 12.232], [6.274, 8.113, 14.06], [7.831, 7.154, 20.066], [9.692, 1.465, 18.336], [4.974, 4.562, 13.674], [9.858, 5.456, 14.875], [2.551, 4.578, 18.239], [6.848, 2.645, 16.025], [8.178, 7.937, 15.673], [2.093, 7.153, 18.031], [4.281, 7.211, 19.692], [4.33, 9.527, 15.593], [2.432, 2.849, 12.325], [4.558, 2.913, 12.424], [4.411, 9.052, 13.416], [2.069, 1.628, 14.911], [2.436, 8.574, 16.207], [5.91, 8.21, 16.356], [9.517, 9.868, 15.915]]}, "structure_after_r2SCAN": {"cell_angstrom": [10.5, 10.5, 29.0], "elements": "O Si O O O O Si O O O Si O O O Si O O Si O Si O Si O O O Si O Si Si O Si Si O O O O Si O O O O O Si O O O O O Si Si Si Si O O O O O O O O Si O O Si Si Si O O Si O Si O O Hf O Hf Hf Hf Hf O Hf O Hf Hf O O Hf O Hf O Hf O Hf O O Hf O O O Hf O Hf O O O O O O O O O O Hf O O O O O O O O O O O Hf Hf Hf O Hf O O Hf O O O O Hf O Hf O Hf O O O O O O O Rb O Y O O O O O Y Y Rb Y Y Y", "tags": "010100001001101001000101011101000010001111011110110101011011111010010011112211221221121212112222111112212221122121222111122212211112121112222121111111111111111111", "positions_angstrom": [[2.121, 7.28, 5.095], [6.433, 8.371, 9.805], [10.264, 1.556, 7.83], [4.832, 4.868, 11.114], [2.691, 8.242, 7.584], [8.355, 8.876, 6.649], [4.831, 10.38, 5.978], [0.05, 10.174, 5.869], [7.859, 3.401, 11.312], [6.27, 8.581, 8.217], [0.687, 0.964, 6.606], [1.564, 7.273, 12.188], [1.452, 2.6, 9.791], [10.127, 7.461, 5.466], [1.148, 8.572, 13.117], [0.096, 8.623, 7.882], [5.405, 4.219, 6.244], [4.659, 5.938, 9.881], [1.073, 3.748, 7.434], [0.381, 2.865, 8.589], [3.674, 9.359, 5.4], [9.253, 3.993, 10.805], [3.021, 3.514, 5.572], [7.841, 7.855, 10.426], [0.8, 4.905, 5.111], [5.289, 5.733, 12.61], [4.303, 6.947, 12.766], [7.43, 1.966, 11.926], [0.868, 6.426, 5.678], [3.14, 6.396, 9.84], [1.425, 3.586, 5.859], [3.498, 0.993, 8.201], [4.831, 1.484, 5.504], [4.603, 10.494, 7.571], [8.498, 9.719, 13.622], [6.742, 6.724, 6.487], [9.913, 8.779, 6.419], [4.023, 2.496, 7.803], [3.767, 0.792, 9.787], [10.37, 3.312, 11.785], [6.726, 2.141, 13.363], [9.134, 5.6, 10.898], [6.857, 8.356, 6.731], [1.493, 4.972, 10.994], [0.527, 8.128, 14.547], [9.623, 3.636, 9.268], [6.125, 1.747, 10.836], [1.055, 6.288, 7.297], [1.813, 6.517, 10.797], [8.134, 6.682, 11.542], [1.317, 7.613, 8.187], [8.061, 8.195, 13.94], [0.813, 2.128, 5.456], [0.185, 9.569, 12.201], [2.126, 0.716, 7.349], [4.441, 0.561, 12.269], [1.247, 10.209, 16.37], [6.137, 9.443, 5.735], [10.264, 0.967, 14.01], [0.962, 7.361, 9.728], [5.03, 0.517, 10.783], [8.648, 0.916, 11.737], [5.391, 7.287, 10.298], [5.452, 5.758, 6.858], [9.614, 0.141, 12.832], [3.242, 7.932, 6.066], [4.287, 6.706, 6.251], [5.917, 9.704, 10.559], [4.372, 2.923, 6.26], [5.309, 5.519, 8.464], [1.42, 3.382, 11.255], [8.866, 7.276, 12.855], [6.194, 1.514, 17.834], [8.205, 5.384, 18.023], [2.821, 3.138, 21.601], [4.571, 4.552, 22.087], [4.548, 5.596, 17.897], [9.891, 2.791, 19.498], [4.571, 9.799, 22.1], [6.326, 5.664, 21.807], [6.382, 8.036, 19.536], [9.82, 3.134, 21.605], [1.071, 4.549, 22.087], [2.748, 8.093, 19.505], [1.208, 1.815, 19.754], [2.821, 0.412, 21.804], [9.729, 8.087, 19.469], [4.57, 8.425, 23.572], [1.245, 0.339, 18.292], [8.067, 3.176, 23.56], [4.607, 0.294, 18.436], [5.926, 4.062, 17.699], [9.822, 1.883, 23.189], [2.82, 8.386, 21.617], [4.568, 3.18, 23.558], [1.072, 9.798, 22.1], [4.594, 1.741, 19.835], [10.047, 4.132, 18.039], [8.016, 1.809, 19.626], [1.024, 5.556, 18.457], [6.277, 9.398, 17.96], [8.073, 4.55, 22.09], [1.071, 5.984, 23.618], [8.009, 9.515, 19.958], [4.572, 0.741, 23.617], [6.318, 3.14, 21.603], [6.319, 8.387, 21.617], [1.002, 6.965, 19.91], [7.97, 4.29, 19.748], [1.072, 0.74, 23.619], [1.074, 3.178, 23.558], [9.509, 9.335, 17.882], [2.822, 7.131, 23.196], [4.589, 4.307, 19.928], [8.077, 5.984, 23.621], [9.821, 0.407, 21.809], [6.323, 0.412, 21.807], [1.074, 9.514, 19.841], [6.528, 6.652, 17.85], [8.068, 0.774, 16.238], [1.149, 4.274, 20.015], [9.822, 5.662, 21.803], [9.819, 8.383, 21.616], [4.571, 5.985, 23.616], [6.236, 2.977, 19.448], [8.07, 9.797, 22.102], [6.322, 1.888, 23.188], [2.503, 9.292, 13.588], [2.897, 2.982, 19.474], [2.957, 1.51, 17.916], [4.389, 6.691, 16.248], [2.822, 1.888, 23.186], [3.051, 9.456, 18.022], [2.82, 5.664, 21.802], [8.099, 4.401, 16.246], [9.833, 6.627, 17.891], [8.045, 0.325, 18.256], [8.072, 0.738, 23.622], [9.823, 7.13, 23.196], [1.072, 8.425, 23.572], [6.323, 7.133, 23.198], [4.62, 9.51, 20.007], [8.067, 8.424, 23.574], [6.834, 5.971, 12.15], [6.477, 8.106, 13.828], [8.095, 6.966, 19.746], [9.945, 1.304, 18.079], [5.16, 4.52, 13.654], [10.137, 5.428, 14.687], [2.787, 4.421, 17.957], [7.012, 2.66, 15.905], [8.358, 7.945, 15.494], [2.259, 7.026, 17.733], [4.501, 7.011, 19.388], [4.518, 9.412, 15.42], [2.528, 2.88, 12.257], [4.669, 2.915, 12.379], [4.593, 9.062, 13.273], [2.272, 1.571, 14.775], [2.605, 8.455, 15.989], [6.096, 8.041, 16.133], [9.739, 9.876, 15.696]]}, "run_times": ["melt and quench of 2 cells with the learned potential PET-MAD, 64 runs (162 atoms): 2,376 to 4,956 s each on 4 vCPUs (AMD EPYC, Intel Xeon).", "r²SCAN relaxation, 126 runs (162 atoms): 130 to 880 s each on 16 vCPUs (AMD EPYC, Intel Xeon).", "HSE06 single point, 4 runs (162 atoms): 788 to 1,684 s each on 16 vCPUs (Intel Xeon)."]}